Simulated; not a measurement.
{"formula": "RbCdAuS2", "space_group": "Pcca", "property": "infrared spectrum", "method": {"name": "r²SCAN+rVV10, from the harmonic vibrations at Γ and the Born charges, with the response to a field in r²SCAN", "program": "dft", "known_error": "In our tests of r²SCAN on 200 measured infrared and Raman lines of 41 crystals, half of the frequencies were within 1.6% and nine in ten within 7%, soft ones worst, but no intensity was compared with a measurement."}, "notes": ["By symmetry, the optical modes are 6Ag + 7B1g + 8B2g + 9B3g, seen in Raman spectra alone; 6B1u + 7B2u + 8B3u, seen in infrared spectra alone; and 6Au, seen in neither.", "Only a few kinds of bond are examined in naming a mode's motion, so it may also stretch others.", "The lines are at their harmonic, transverse frequencies. Stability away from Γ wasn't calculated. Intensities are areas, averaged over directions and for a mole of the formula as it's written. A relative one has the largest as 100, and is null where symmetry forbids the line. Brackets give the direction of the field that is absorbed. Only the main shares of the kinetic energy are given.", "The values leave out spin–orbit coupling.", "The remaining notes are on the crystal's structure and ground state.", "The gap in r²SCAN+rVV10 is typically 20 to 30% too narrow, by our tests."], "structure": {"cell": {"a": 13.787, "b": 5.622, "c": 6.868}, "sites": [["Rb", "4c", 0, 0.2866, 0.25], ["Cd", "4d", 0.25, 0, 0.0903], ["Au", "4e", 0.25, 0.5, 0.3461], ["S", "8f", 0.1343, 0.2019, 0.8418]], "relaxed_in": "r²SCAN+rVV10", "starting_structure": "a measured one from the Crystallography Open Database"}, "values": {"infrared_active_lines": 21, "strongest_line_cm-1": 202, "its_intensity_km_per_mol": 274, "total_intensity_km_per_mol": 757, "highest_polar_longitudinal_frequency_cm-1": 349, "lines": [{"frequency_cm-1": 23, "symmetry": "Ag", "relative_intensity": null, "raman_active": true, "kinetic_energy": "Au 64%, Cd 23%", "motion": "shifts AuS₂ groups"}, {"frequency_cm-1": 30, "symmetry": "B3g", "relative_intensity": null, "raman_active": true, "kinetic_energy": "Au 43%, Cd 42%", "motion": "shifts AuS₂ groups"}, {"frequency_cm-1": 35, "symmetry": "B3u (∥ a)", "relative_intensity": 0, "raman_active": false, "kinetic_energy": "Rb 53%, Cd 38%"}, {"frequency_cm-1": 36, "symmetry": "B3g", "relative_intensity": null, "raman_active": true, "kinetic_energy": "Au 54%, Rb 28%, S 15%", "motion": "shifts AuS₂ groups"}, {"frequency_cm-1": 43, "symmetry": "B2g", "relative_intensity": null, "raman_active": true, "kinetic_energy": "Cd 59%, Au 28%"}, {"frequency_cm-1": 44, "symmetry": "B2g", "relative_intensity": null, "raman_active": true, "kinetic_energy": "Au 68%", "motion": "shifts AuS₂ groups"}, {"frequency_cm-1": 45, "symmetry": "B1g", "relative_intensity": null, "raman_active": true, "kinetic_energy": "Au 98%", "motion": "shifts AuS₂ groups"}, {"frequency_cm-1": 45, "symmetry": "Au", "relative_intensity": null, "raman_active": false, "kinetic_energy": "Au 100%", "motion": "shifts AuS₂ groups"}, {"frequency_cm-1": 48, "symmetry": "B1u (∥ c)", "relative_intensity": 3, "raman_active": false, "kinetic_energy": "Rb 70%, Au 30%"}, {"frequency_cm-1": 48, "symmetry": "B2g", "relative_intensity": null, "raman_active": true, "kinetic_energy": "Cd 41%, Au 38%, S 15%"}, {"frequency_cm-1": 51, "symmetry": "B3u (∥ a)", "relative_intensity": 0, "raman_active": false, "kinetic_energy": "Au 69%", "motion": "shifts AuS₂ groups"}, {"frequency_cm-1": 52, "symmetry": "B3u (∥ a)", "relative_intensity": 0, "raman_active": false, "kinetic_energy": "Cd 41%, Rb 36%, Au 17%"}, {"frequency_cm-1": 53, "symmetry": "B2u (∥ b)", "relative_intensity": 2, "raman_active": false, "kinetic_energy": "Au 53%, Cd 29%, S 15%", "motion": "shifts AuS₂ groups"}, {"frequency_cm-1": 59, "symmetry": "B1g", "relative_intensity": null, "raman_active": true, "kinetic_energy": "Rb 91%"}, {"frequency_cm-1": 59, "symmetry": "B3g", "relative_intensity": null, "raman_active": true, "kinetic_energy": "Au 39%, Cd 36%, Rb 20%"}, {"frequency_cm-1": 63, "symmetry": "Au", "relative_intensity": null, "raman_active": false, "kinetic_energy": "Rb 97%"}, {"frequency_cm-1": 64, "symmetry": "B2u (∥ b)", "relative_intensity": 1, "raman_active": false, "kinetic_energy": "Cd 59%, Au 33%"}, {"frequency_cm-1": 65, "symmetry": "B3g", "relative_intensity": null, "raman_active": true, "kinetic_energy": "Cd 79%"}, {"frequency_cm-1": 65, "symmetry": "B2u (∥ b)", "relative_intensity": 4, "raman_active": false, "kinetic_energy": "Cd 45%, Au 38%"}, {"frequency_cm-1": 68, "symmetry": "Ag", "relative_intensity": null, "raman_active": true, "kinetic_energy": "Cd 44%, Au 33%"}, {"frequency_cm-1": 69, "symmetry": "B1u (∥ c)", "relative_intensity": 0, "raman_active": false, "kinetic_energy": "Cd 44%, Au 26%, Rb 18%"}, {"frequency_cm-1": 71, "symmetry": "B3g", "relative_intensity": null, "raman_active": true, "kinetic_energy": "Rb 62%, Au 32%"}, {"frequency_cm-1": 72, "symmetry": "B3u (∥ a)", "relative_intensity": 6, "raman_active": false, "kinetic_energy": "Au 49%, Rb 23%, Cd 22%"}, {"frequency_cm-1": 73, "symmetry": "B2u (∥ b)", "relative_intensity": 3, "raman_active": false, "kinetic_energy": "Rb 69%, Cd 17%"}, {"frequency_cm-1": 75, "symmetry": "Ag", "relative_intensity": null, "raman_active": true, "kinetic_energy": "Rb 88%"}, {"frequency_cm-1": 78, "symmetry": "B2g", "relative_intensity": null, "raman_active": true, "kinetic_energy": "Rb 34%, Cd 34%, Au 24%"}, {"frequency_cm-1": 78, "symmetry": "B1g", "relative_intensity": null, "raman_active": true, "kinetic_energy": "Rb 99%"}, {"frequency_cm-1": 81, "symmetry": "B2g", "relative_intensity": null, "raman_active": true, "kinetic_energy": "Rb 48%, Cd 24%, Au 22%"}, {"frequency_cm-1": 81, "symmetry": "B3g", "relative_intensity": null, "raman_active": true, "kinetic_energy": "Rb 81%"}, {"frequency_cm-1": 90, "symmetry": "B3u (∥ a)", "relative_intensity": 8, "raman_active": false, "kinetic_energy": "Rb 59%, Cd 32%"}, {"frequency_cm-1": 94, "symmetry": "B1u (∥ c)", "relative_intensity": 0, "raman_active": false, "kinetic_energy": "Rb 92%"}, {"frequency_cm-1": 115, "symmetry": "Au", "relative_intensity": null, "raman_active": false, "kinetic_energy": "Cd 75%, S 23%"}, {"frequency_cm-1": 116, "symmetry": "B1g", "relative_intensity": null, "raman_active": true, "kinetic_energy": "Cd 71%, S 22%"}, {"frequency_cm-1": 168, "symmetry": "B2g", "relative_intensity": null, "raman_active": true, "kinetic_energy": "S 87%", "motion": "turns AuS₂ groups"}, {"frequency_cm-1": 168, "symmetry": "B3u (∥ a)", "relative_intensity": 0, "raman_active": false, "kinetic_energy": "S 86%", "motion": "turns AuS₂ groups"}, {"frequency_cm-1": 200, "symmetry": "B3g", "relative_intensity": null, "raman_active": true, "kinetic_energy": "S 86%", "motion": "bends AuS₂ groups"}, {"frequency_cm-1": 202, "symmetry": "B1u (∥ c)", "relative_intensity": 100, "raman_active": false, "kinetic_energy": "S 74%, Cd 25%", "motion": "bends AuS₂ groups"}, {"frequency_cm-1": 202, "symmetry": "Ag", "relative_intensity": null, "raman_active": true, "kinetic_energy": "S 74%, Cd 25%", "motion": "bends AuS₂ groups"}, {"frequency_cm-1": 207, "symmetry": "B2u (∥ b)", "relative_intensity": 73, "raman_active": false, "kinetic_energy": "S 87%", "motion": "bends AuS₂ groups"}, {"frequency_cm-1": 213, "symmetry": "B2u (∥ b)", "relative_intensity": 0, "raman_active": false, "kinetic_energy": "S 86%", "motion": "turns AuS₂ groups"}, {"frequency_cm-1": 213, "symmetry": "B3g", "relative_intensity": null, "raman_active": true, "kinetic_energy": "S 86%", "motion": "turns AuS₂ groups"}, {"frequency_cm-1": 226, "symmetry": "B1g", "relative_intensity": null, "raman_active": true, "kinetic_energy": "S 98%", "motion": "bends AuS₂ groups"}, {"frequency_cm-1": 227, "symmetry": "Au", "relative_intensity": null, "raman_active": false, "kinetic_energy": "S 100%", "motion": "bends AuS₂ groups"}, {"frequency_cm-1": 229, "symmetry": "B3u (∥ a)", "relative_intensity": 23, "raman_active": false, "kinetic_energy": "S 81%, Cd 18%", "motion": "bends AuS₂ groups"}, {"frequency_cm-1": 243, "symmetry": "B2g", "relative_intensity": null, "raman_active": true, "kinetic_energy": "S 82%, Cd 16%", "motion": "bends AuS₂ groups"}, {"frequency_cm-1": 244, "symmetry": "B1u (∥ c)", "relative_intensity": 0, "raman_active": false, "kinetic_energy": "S 99%", "motion": "turns AuS₂ groups"}, {"frequency_cm-1": 245, "symmetry": "Ag", "relative_intensity": null, "raman_active": true, "kinetic_energy": "S 100%", "motion": "turns AuS₂ groups"}, {"frequency_cm-1": 249, "symmetry": "B1g", "relative_intensity": null, "raman_active": true, "kinetic_energy": "S 77%, Cd 23%", "motion": "turns AuS₂ groups"}, {"frequency_cm-1": 252, "symmetry": "Au", "relative_intensity": null, "raman_active": false, "kinetic_energy": "S 77%, Cd 23%", "motion": "turns AuS₂ groups"}, {"frequency_cm-1": 331, "symmetry": "B1g", "relative_intensity": null, "raman_active": true, "kinetic_energy": "S 99%", "motion": "stretches Au–S symmetrically"}, {"frequency_cm-1": 334, "symmetry": "Au", "relative_intensity": null, "raman_active": false, "kinetic_energy": "S 99%", "motion": "stretches Au–S symmetrically"}, {"frequency_cm-1": 336, "symmetry": "B3g", "relative_intensity": null, "raman_active": true, "kinetic_energy": "S 78%, Au 22%", "motion": "stretches Au–S antisymmetrically"}, {"frequency_cm-1": 338, "symmetry": "B3u (∥ a)", "relative_intensity": 26, "raman_active": false, "kinetic_energy": "S 78%, Au 21%", "motion": "stretches Au–S antisymmetrically"}, {"frequency_cm-1": 340, "symmetry": "B2u (∥ b)", "relative_intensity": 25, "raman_active": false, "kinetic_energy": "S 79%, Au 21%", "motion": "stretches Au–S antisymmetrically"}, {"frequency_cm-1": 340, "symmetry": "B1u (∥ c)", "relative_intensity": 0, "raman_active": false, "kinetic_energy": "S 100%", "motion": "stretches Au–S symmetrically"}, {"frequency_cm-1": 341, "symmetry": "Ag", "relative_intensity": null, "raman_active": true, "kinetic_energy": "S 100%", "motion": "stretches Au–S symmetrically"}, {"frequency_cm-1": 350, "symmetry": "B2g", "relative_intensity": null, "raman_active": true, "kinetic_energy": "S 80%, Au 19%", "motion": "stretches Au–S antisymmetrically"}]}, "ground_state": {"method": "r²SCAN+rVV10", "program": "dft", "energy_above_hull_meV_per_atom": 3, "magnetic_order": "none"}, "notes_on_the_results": {"notes": ["The Born charges, as means over directions and each element's atoms, are 1.35 for Rb, 2.00 for Cd, 0.14 for Au and −1.75 for S. A line's dipole needn't follow from the mean Born charges, since their principal values run from 1.11 to 1.68 for Rb, from 1.09 to 2.67 for Cd and from −0.57 to 1.08 for Au."]}, "run_times": {"this_property": ["r²SCAN+rVV10 finite-difference Γ-point phonons with their ground state (20 atoms, 36 k-points): 4.7 min on 16 vCPUs (Intel Xeon).", "r²SCAN DFPT permittivity and Born charges with their ground state (20 atoms, 36 k-points, further k-points of its own for the field's response): 49 s on 16 vCPUs (AMD EPYC).", "Together these used 87 vCPU-minutes."]}}